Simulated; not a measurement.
{"formula": "CaNdInBr6", "space_group": "P-31c", "property": "effective masses", "method": {"name": "r²SCAN+rVV10 without spin–orbit coupling or phonons, as the bare bands' conductivity masses, averaged over each edge's carriers at 300 K", "program": "Our DFT code and BoltzTraP2 26.3.1", "known_error": "We have no test with 4f electrons in the core, and in our tests against HSE06 with spin–orbit coupling, r²SCAN's mean masses were 8% off for the electrons of 12 semiconductors and 13% off for the holes of nine, which were mostly too light."}, "notes": ["A carrier's mass is the harmonic mean over directions.", "The distance to the next band is the least at one k-point, among the states within 0.1 eV of the edge.", "Spin–orbit coupling on its heavy atoms can change the masses markedly.", "Real 4f levels, which are left out, can lie within the gap, and then take the place of a band edge.", "The remaining notes are on the crystal's structure and ground state.", "Nd is calculated as trivalent, with its 4f electrons held in the core, so their moment and levels are left out. Its PAW file is pslibrary's, regenerated with an added f projector that was set by agreement with VASP.", "The gap in r²SCAN+rVV10 is usually too narrow, but the 4f levels that are left out, above all Pr's and Tb's, can really lie inside a wide gap, and make the real one narrower still."], "values": {"electron_mass_mₑ": 1.6, "electron_masses_by_direction_mₑ": {"in the ab plane": 1.8, "along c": 1.2}, "electron_density_of_states_mass_mₑ": 3.2, "effective_density_of_conduction_states_at_300_K_per_cm3": 1.5e+20, "conduction_bottom_at": "M", "distance_to_the_next_conduction_band_eV": 0.0, "hole_mass_mₑ": 0.81, "hole_masses_by_direction_mₑ": {"in the ab plane": 0.83, "along c": 0.77}, "hole_density_of_states_mass_mₑ": 0.77, "effective_density_of_valence_states_at_300_K_per_cm3": 1.7e+19, "valence_top_at": "Γ", "distance_to_the_next_valence_band_eV": 0.37}, "structure": {"cell": {"a": 7.469, "c": 13.546}, "sites": [["Ca", "2c", "1/3", "2/3", 0.25], ["Nd", "2d", "2/3", "1/3", 0.25], ["In", "2b", 0, 0, 0], ["Br", "12i", -0.0011, 0.3678, 0.628]], "relaxed_in": "r²SCAN+rVV10", "starting_structure": "a calculated one from the Alexandria database"}, "ground_state": {"method": "r²SCAN+rVV10", "program": "our DFT code", "energy_above_hull_meV_per_atom": 54, "magnetic_order_without_4f_moments": "none"}, "run_times": {"this_property": ["Our DFT code, r²SCAN+rVV10 single point with band energies, 6 runs (18 atoms, 18 k-points): from 16 s (bands at 17 k-points) to 39 s (bands at 320 k-points) on 16 vCPUs (Intel Xeon), summing to 2.8 min.", "BoltzTraP2, band interpolation and Boltzmann transport (18 atoms, 8 bands, 422 irreducible k-points): 11 s on 4 vCPUs (AMD EPYC).", "Together these used 46 vCPU-minutes."]}}